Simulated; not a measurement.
{"formula": "C8H5Mn2NO8", "space_group": "P-1", "property": "magnetic ordering temperature, exchange couplings and magnons", "method": {"name": "r²SCAN+rVV10 fit to collinear orders' energies, with a classical Monte Carlo", "program": "The DFT code and UppASD 6.0.2", "known_error": "On insulators in our tests, it came within a quarter of the measured ordering temperature for 8 of 17, and was mostly too high."}, "notes": ["These values belong to the calculated collinear order, which may well not be the real one, and another order would have others.", "The couplings are from the energies of collinear orders, with the relaxed crystal held. 24 runs were made, in cells of up to 96 atoms. The k-meshes have 24 to 60 points.", "The Curie–Weiss temperature is much rougher than an ordering temperature, and can have the wrong sign where couplings compete.", "A coupling's neighbours are the number of such pairs that an atom of its first site has, on average.", "With the same couplings, quantum spins S would have mean-field and Curie–Weiss temperatures (S + 1)/S times as large as these classical ones.", "For Cr, Mn, Fe and Ni, r²SCAN's couplings are about 1.2 to 2.2 times too strong (judging by Alaei et al., arXiv:2504.15764). Classical spins order too low, which partly hides that in the temperature.", "An element's sites are numbered as they come in the structure.", "The remaining notes are on the crystal's structure and ground state.", "Without a U, the gap in r²SCAN+rVV10 of a compound with moments on an open d shell can be several times too narrow.", "r²SCAN+rVV10 can choose the wrong magnetic order, or give one to a crystal that really has none."], "caution": "Some of these results are doubtful; see the notes after them.", "structure": {"cell": {"a": 6.657, "b": 9.028, "c": 9.047, "alpha": 74.58, "beta": 72.44, "gamma": 70.27}, "sites": [["N", "2i", 0.1912, 0.1295, 0.4409], ["H", "2i", 0.2171, 0.5937, 0.0625], ["H", "2i", 0.3088, 0.9147, 0.7845], ["H", "2i", 0.3189, 0.758, 0.3709], ["H", "2i", 0.3557, 0.7834, 0.1133], ["H", "2i", 0.4141, 0.5933, 0.1813], ["Mn", "2i", 0.088, 0.3904, 0.3259], ["Mn", "2i", 0.2039, 0.362, 0.9322], ["C", "2i", 0.1663, 0.2347, 0.6642], ["C", "2i", 0.1997, 0.064, 0.1985], ["C", "2i", 0.2181, 0.0934, 0.5878], ["C", "2i", 0.2319, 0.011, 0.3641], ["C", "2i", 0.2891, 0.9369, 0.6651], ["C", "2i", 0.294, 0.8512, 0.4343], ["C", "2i", 0.3245, 0.8136, 0.5868], ["C", "2i", 0.393, 0.6416, 0.6643], ["O", "2i", 0.0537, 0.3665, 0.5994], ["O", "2i", 0.1239, 0.5236, 0.0894], ["O", "2i", 0.1445, 0.2156, 0.1549], ["O", "2i", 0.2223, 0.9651, 0.1188], ["O", "2i", 0.242, 0.2099, 0.7818], ["O", "2i", 0.2605, 0.5597, 0.6924], ["O", "2i", 0.422, 0.4119, 0.3031], ["O", "2i", 0.4483, 0.6761, 0.0896]], "relaxed_in": "r²SCAN+rVV10", "starting_structure": "a measured one from the Crystallography Open Database"}, "values": {"neel_temperature_K": 9.9, "mean_field_temperature_K": 35, "curie_weiss_temperature_K": -40, "model_keeps_the_order": null, "magnon_bandwidth_meV": null, "mean_spins_with_what_they_induce_μB": {"Mn1": 5.0, "Mn2": 5.0}, "chief_couplings": [{"pair": "Mn2–Mn2", "distance_Å": 3.18, "neighbours": 1, "spins": "parallel", "J_meV": 0.32}, {"pair": "Mn2–Mn2", "distance_Å": 5.87, "neighbours": 1, "spins": "opposed", "J_meV": -0.43}, {"pair": "Mn1–Mn2", "distance_Å": 3.35, "neighbours": 1, "spins": "opposed", "J_meV": -4.48}, {"pair": "Mn1–Mn2", "distance_Å": 3.47, "neighbours": 1, "spins": "opposed", "J_meV": -2.57}, {"pair": "Mn1–Mn2", "distance_Å": 5.51, "neighbours": 1, "spins": "parallel", "J_meV": -0.19}, {"pair": "Mn1–Mn2", "distance_Å": 5.69, "neighbours": 1, "spins": "parallel", "J_meV": -0.71}, {"pair": "Mn1–Mn2", "distance_Å": 7.15, "neighbours": 1, "spins": "parallel", "J_meV": -0.06}, {"pair": "Mn1–Mn2", "distance_Å": 7.15, "neighbours": 1, "spins": "parallel", "J_meV": -0.03}, {"pair": "Mn1–Mn1", "distance_Å": 3.84, "neighbours": 1, "spins": "opposed", "J_meV": -2.91}, {"pair": "Mn1–Mn1", "distance_Å": 6.66, "neighbours": 2, "spins": "opposed", "J_meV": -0.75}, {"pair": "Mn1–Mn1", "distance_Å": 7.25, "neighbours": 1, "spins": "parallel", "J_meV": -0.07}]}, "ground_state": {"method": "r²SCAN+rVV10", "program": "dft", "energy_above_hull_meV_per_atom": 155, "magnetic_order": "antiferromagnetic"}, "notes_on_the_results": {"notes": ["They are fitted to E = −Σ J e·e over pairs of unit vectors, so a positive J favours parallel spins. There are 16 couplings, out to 7.2 Å, which take in those of longer bonds. Of the couplings, 5 are too small to tell from none, and taken as none. The fit misses the energies by 0.03 meV per spin, where those energies span 9.5 meV per spin.", "All of one atom's couplings add up to: Mn1 +10.4, Mn2 +6.81 meV. In such a sum each counts as positive where it favours this order. In the model, parallel spins lie 9.5 meV per spin above this order, with the structure held.", "Cooled in UppASD, the model ends in another collinear order, 0.03 meV per spin below this order. That gain is 0.8% of the cooled state's energy. In that state the Mn1–Mn1 pairs at 7.25 Å that are parallel in this order have a mean cosine of −1.00. The gain is under twice what the fit misses its own energies by, so it doesn't show which state is really lower.", "In a classical Monte Carlo (UppASD) the cooled state orders at 9.9 K, against 35 K in mean field. That state isn't the collinear order that was calculated, but is nearly level with it and has no net moment either, so its temperatures are taken for the crystal's. In one direction its order has next to no stiffness, since its layers or chains are hardly coupled or since couplings cancel, and a lone layer or chain of such spins never quite orders. So the Monte Carlo's figure is only an estimate: the temperature at which the order spreads across the finite sample that was simulated, or across one of its layers. Whether and where the real crystal orders would depend on its anisotropy and on quantum fluctuations, which are left out."]}, "run_times": {"this_property": ["r²SCAN+rVV10 single point, 24 runs (spin-polarised): from 27 s (48 atoms, 60 k-points) to 95 s (96 atoms, 36 k-points) on 16 vCPUs (AMD EPYC), summing to 18 min.", "UppASD, classical Heisenberg Monte Carlo temperature scan with the model's ground state (8 spins and 36 couplings per cell, supercells of some thousands of spins): 33 s on 16 vCPUs (AMD EPYC).", "Together these used 4.9 vCPU-hours."]}}